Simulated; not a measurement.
{"formula": "Y2Co3Si5", "space_group": "Ibam", "property": "magnetic moments under pressure", "method": {"name": "r²SCAN, from cells of slightly less and more volume with the shape and atoms relaxed, at 0 K", "program": "dft", "known_error": "In our tests of r²SCAN on three strongly magnetic metals, the net moment's fall with pressure was within 12% of the measured one in two of them, but three times too small in YFe₂, and in 29 crystals whose d ln m/d ln V was 1 or more, another meta-GGA found no magnetic order in half, and typically differed by a factor of two in the rest."}, "notes": ["The remaining notes are on the crystal's structure and ground state.", "r²SCAN can give a metal moments that are too large, or that the real one lacks, and can choose the wrong order."], "caution": "Some of these results are doubtful; see the notes after them.", "values": {"log_moment_slope_with_log_volume": 3.52, "hydrostatic_bulk_modulus_GPa": 147}, "structure": {"cell": {"a": 9.453, "b": 11.226, "c": 5.533}, "sites": [["Y", "8j", 0.2343, 0.3664, 0], ["Co", "4a", 0, 0, 0.25], ["Co", "8j", 0.1087, 0.6377, 0], ["Si", "4b", 0.5, 0, 0.25], ["Si", "8g", 0, 0.2281, 0.25], ["Si", "8j", 0.1566, 0.1007, 0]], "relaxed_in": "r²SCAN", "starting_structure": "a calculated one from the Materials Project"}, "ground_state": {"method": "r²SCAN", "program": "dft", "energy_above_hull_meV_per_atom": 0, "magnetic_order": "ferromagnetic"}, "notes_on_the_results": {"notes": ["With 2% less and more volume (steps of 0.02 in ln V), and the shape and atoms relaxed, in the same magnetic order, the pressure changes by +3.07 and −2.81 GPa, which is a bulk modulus of 147 GPa. Each 1% of volume changes a by 0.29%, b by 0.27% and c by 0.43%.", "The integral of the spin density's size, which is 0.10 μB per atom, changes by −7.03% when squeezed and by +7.06% when stretched, so d ln m/d ln V is 3.52. The net moment changes by −0.035 and +0.034 μB per formula unit.", "Its elastic constants didn't settle whether the structure is mechanically stable, and these results are for it with its symmetry kept."]}, "run_times": {"this_property": ["r²SCAN relaxation in a fixed cell, 6 runs (20 atoms, 360 k-points, spin-polarised): from 97 s (3 steps) to 7.3 min (5 steps) on 16 vCPUs, summing to 32 min."]}}